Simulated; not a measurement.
{"formula": "C12H8B2Br2O2", "space_group": "P2_1/c", "property": "band gap under pressure", "method": {"name": "r²SCAN+rVV10, from cells of slightly less and more volume with the shape and atoms relaxed, at 0 K", "program": "dft", "known_error": "In our tests of r²SCAN on nine mostly stiff crystals without moments, the gap's dE/d ln V was on average 1.0 eV from the measured one and its dE/dP 7 meV per GPa, though a soft crystal's error per GPa can be many times that."}, "notes": ["Its molecules, chains or layers are only weakly bound to one another, so the modulus, and any slope per GPa, is rough.", "The remaining notes are on the crystal's structure and ground state.", "In a crystal of molecules, the gap in r²SCAN+rVV10 was typically 35 to 45% narrower than by G₀W₀ in our tests."], "values": {"gap_slope_with_pressure_meV_per_GPa": -210, "gap_slope_with_log_volume_eV": 2.86, "least_direct_gap_slope_with_log_volume_eV": 1.11, "hydrostatic_bulk_modulus_GPa": 13.6}, "structure": {"cell": {"a": 8.937, "b": 3.848, "c": 17.956, "beta": 112.75}, "sites": [["C", "4e", 0.0578, 0.1716, 0.4138], ["C", "4e", 0.1004, 0.0908, 0.3492], ["C", "4e", 0.1708, 0.1712, 0.9817], ["C", "4e", 0.2561, 0.1657, 0.3548], ["C", "4e", 0.3274, 0.094, 0.9869], ["C", "4e", 0.3751, 0.1801, 0.9224], ["H", "4e", 0.0134, 0.5304, 0.7955], ["H", "4e", 0.064, 0.6143, 0.0902], ["H", "4e", 0.1383, 0.1054, 0.0322], ["H", "4e", 0.4501, 0.6823, 0.164], ["B", "4e", 0.4444, 0.5991, 0.5646], ["O", "4e", 0.3755, 0.6949, 0.6171], ["Br", "4e", 0.2951, 0.0421, 0.2598]], "relaxed_in": "r²SCAN+rVV10", "starting_structure": "a measured one from the Crystallography Open Database"}, "ground_state": {"method": "r²SCAN+rVV10", "program": "dft", "energy_above_hull_meV_per_atom": 257, "band_gap_eV": 2.75, "magnetic_order": "none"}, "notes_on_the_results": {"notes": ["With 2% less and more volume (steps of 0.02 in ln V), and the shape and atoms relaxed, the pressure changes by +0.30 and −0.25 GPa, which is a bulk modulus of 13.6 GPa. Each 1% of volume changes a by 0.22%, b by 0.60% and c by 0.20%, and the angles too.", "The r²SCAN+rVV10 gap changes by −59 meV when squeezed and by +56 meV when stretched, so dE/d ln V is 2.86 eV and dE/dP is −210.2 meV per GPa.", "The least direct gap changes by −23 meV when squeezed and by +21 meV when stretched, so its dE/d ln V is 1.11 eV and its dE/dP is −81.5 meV per GPa."]}, "run_times": {"this_property": ["r²SCAN+rVV10 relaxation in a fixed cell, 9 runs (52 atoms, 80 k-points): from 11 s (2 steps) to 65 s (7 steps) on 16 vCPUs, summing to 5.2 min.", "r²SCAN+rVV10 single point with band energies, 3 runs (52 atoms, 16 k-points, bands at 46 k-points): 12 to 31 s each on 16 vCPUs (Intel Xeon), summing to 62 s.", "Together these used 99 vCPU-minutes."]}}